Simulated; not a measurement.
{"formula": "Ag5IO6", "space_group": "R-3c", "property": "the gap, split-off energies, and Rashba and valley splittings of an insulator", "method": {"name": "a study of the band edges with spin–orbit coupling, starting from the crystal as relaxed in r²SCAN", "program": "dft", "settings": {"functional": "r2SCAN"}, "run_in": "r²SCAN with spin–orbit coupling", "as_run": ["The DFT code calculated the crystal again in r²SCAN with spin–orbit coupling, self-consistently and with no atom moved."], "in_general": "The DFT code finds the band edges self-consistently with spin–orbit coupling, on the ground state's structure. A Rashba or other linear coefficient is half the slope at which the spins' branches part, from where time reversal joins them. In r²SCAN, split-off energies lie typically 5% under the measurements in Carrier and Wei (arXiv:cond-mat/0403409). One giant Rashba splitting matches Sakano's photoemission (arXiv:1205.3005). The gaps are too narrow. The DFT code gives the levels and spins. Our own scripts take their differences and slopes, and take the crystal field out of a split-off energy by Hopfield's model."}, "notes": ["The DFT code calculated the crystal again in r²SCAN with spin–orbit coupling, self-consistently and with no atom moved.", "The crystal has an inversion, which with time reversal keeps every level twofold, so no band's spins are split."], "values": {"band_gap_with_spin–orbit_coupling_in_r²SCAN_in_eV": 0.31, "split-off_energy_of_the_valence_edge_in_r²SCAN_in_eV": null, "spin_splitting_at_the_valence_edge_in_r²SCAN_in_meV": 0, "linear_coefficient_of_the_valence_edge's_spin_splitting_in_r²SCAN_in_eV_Å": 0, "share_of_Rashba's_pattern_in_the_valence_edge's_spins_in_r²SCAN_in_%": 0, "share_of_the_valence_edge's_spins_on_one_axis_in_r²SCAN_in_%": null, "overall_share_of_the_valence_edge's_spins_on_one_axis_in_r²SCAN_in_%": null, "split-off_energy_of_the_conduction_edge_in_r²SCAN_in_eV": null, "spin_splitting_at_the_conduction_edge_in_r²SCAN_in_meV": 0, "linear_coefficient_of_the_conduction_edge's_spin_splitting_in_r²SCAN_in_eV_Å": 0, "share_of_Rashba's_pattern_in_the_conduction_edge's_spins_in_r²SCAN_in_%": 0, "share_of_the_conduction_edge's_spins_on_one_axis_in_r²SCAN_in_%": null, "overall_share_of_the_conduction_edge's_spins_on_one_axis_in_r²SCAN_in_%": null, "valley_splitting_of_the_valence_edge_in_r²SCAN_in_meV": 0}, "structure": {"cell": {"a": 5.9, "c": 32.557}, "sites": [["Ag", "12c", 0, 0, 0.1486], ["Ag", "18e", 0.2962, 0, 0.25], ["I", "6b", 0, 0, 0], ["O", "36f", 0.051, 0.2873, 0.4666]], "relaxed_in": "r²SCAN", "starting_structure": "a measured one from the Crystallography Open Database"}, "notes_on_the_results": {"notes": ["Band gap with the coupling: 0.31 eV, indirect, from a point near k = (0, 0.47, 0.86) to Γ, against 0.31 eV without it. At the conduction edge's k-point the direct gap is only 55 meV wider. Here k is in the reciprocal axes of the conventional cell.", "Without the coupling, neither edge is a threefold level that lies clear of the other bands, so no split-off energy is given."]}, "run_times": {"this_calculation": ["r²SCAN+SOC single point with band energies (24 atoms, 49 k-points, with a search for the band edges over many further k-points): 53 s on 16 vCPUs (AMD EPYC)."]}}